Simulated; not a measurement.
{"formula": "MgMo3S4", "space_group": "P-1", "property": "relaxed structure and formation energy", "method": {"name": "r²SCAN", "program": "dft", "known_error": "On compounds other than oxides and halides in our tests, it missed measured formation enthalpies by 0.06 eV per atom and volumes by 1.6% on average. Its competing phases and elements may have used any of our builds. Put on one zero, their energies agreed within 0.13 meV per atom in nine of ten, but about one magnetic run in fifty ended in another state."}, "notes": ["The hull is built from a list of measured and predicted phases of these elements, in the same method. Most of those were relaxed by a learned potential and then loosely by DFT, which in a few left the potential's cell as it was.", "In our tests the cohesive energies of 22 transition metals missed by 0.4 eV per atom on average, and a compound carries its elements' errors in proportion.", "A label such as Mo1 counts that element's sites, in the structure's order.", "The formation energy is relative to hcp Mg, bcc Mo and orthorhombic S₈.", "The gap in r²SCAN is typically 20 to 30% too narrow, by our tests."], "caution": "Some of these results are doubtful; see the notes after them.", "values": {"formation_energy_eV_per_atom": -0.985, "energy_above_hull_meV_per_atom": 0, "cohesive_energy_eV_per_atom": 4.79, "band_gap_eV": 1.34, "gap_is_direct": false, "least_direct_gap_eV": 1.44, "density_g_per_cm3": 5.15, "volume_Å3_per_atom": 17.73, "magnetic_order": "none", "dimensions_of_bonding": 3, "is_polar": false, "nearest_neighbours_Å": {"Mo–S": 2.4, "Mg–S": 2.44}, "neighbours": {"Mg": "6 S at 2.44 to 3.01 Å [MgS₆ octahedron, uneven bonds, angles 72 to 101°]", "Mo1": "5 S at 2.41 to 2.71 Å and 5 Mo (4 at 2.62 to 2.68 and 1 at 3.34 Å)", "Mo2 and Mo3": "5 S at 2.40 to 2.58 Å and 4 Mo at 2.61 to 2.68 Å", "S1": "4 Mo at 2.48 to 2.71 Å and 2 Mg at 2.64 and 3.01 Å", "S2": "3 Mo (1 at 2.47, 1 at 2.48 and 1 at 2.56 Å) and 2 Mg at 2.47 and 2.70 Å", "S3": "4 Mo at 2.41 to 2.58 Å and 1 Mg at 2.68 Å", "S4": "4 Mo at 2.40 to 2.52 Å and 1 Mg at 2.44 Å"}, "shortest_distances_of_other_pairs_Å": {"Mg–Mo": 3.15, "Mg–Mg": 3.28}, "lowest_mixture_of_other_formulas": [{"formula": "MgMo6S8", "space_group": "P-1", "share_of_atoms": 0.804, "formation_energy_eV_per_atom": -0.908, "structure_is_from": "the Materials Project"}, {"formula": "MgS", "space_group": "Fm-3m", "share_of_atoms": 0.143, "formation_energy_eV_per_atom": -1.677, "structure_is_from": "the Materials Project"}, {"formula": "Mo", "share_of_atoms": 0.054}], "energy_above_that_mixture_meV_per_atom": -16}, "structure": {"cell": {"a": 6.691, "b": 6.627, "c": 6.571, "alpha": 98.09, "beta": 90.94, "gamma": 100.07}, "sites": [["Mg", "2i", 0.1026, 0.291, -0.0169], ["Mo", "2i", 0.2359, 0.0313, 0.4164], ["Mo", "2i", 0.3962, 0.7282, 0.5411], ["Mo", "2i", 0.4562, 0.0957, 0.7694], ["S", "2i", 0.1128, 0.8767, 0.7312], ["S", "2i", 0.2101, 0.673, 0.2027], ["S", "2i", 0.2894, 0.3616, 0.636], ["S", "2i", 0.402, 0.2061, 0.1441]], "relaxed_in": "r²SCAN", "before_relaxation": {"source": "a calculated one from the Materials Project", "space_group": "P-1", "cell": {"a": 6.707, "b": 6.707, "c": 6.722, "alpha": 98.49, "beta": 95.38, "gamma": 97.45}, "sites": [["Mg", "2i", 0.0705, 0.3225, 0.0995], ["Mo", "2i", 0.2329, 0.0378, 0.4088], ["Mo", "2i", 0.403, 0.7288, 0.5351], ["Mo", "2i", 0.4609, 0.1017, 0.7689], ["S", "2i", 0.1322, 0.886, 0.7059], ["S", "2i", 0.1982, 0.6942, 0.1912], ["S", "2i", 0.2936, 0.368, 0.6275], ["S", "2i", 0.3948, 0.2039, 0.1397]]}}, "notes_on_the_results": {"notes": ["DFT reaches this structure both by itself and after a learned potential has taken the relaxation's first steps. No distortion of lower symmetry was looked for, except any that an order of spins or orbitals brings, so the crystal may be unstable against one.", "The crystal's relaxation moved far from the starting structure.", "Through its 6 S, Mg shares a face with 1 Mo, edges with 2 Mg and 3 Mo, and corners with 13 Mo. Through its 5 S, Mo1 shares edges with 3 Mg and 5 Mo, and corners with 2 Mg and 4 Mo (Mo–S–Mo 128 to 134°). Through its 5 S, Mo2 shares edges with 5 Mo, and corners with 7 Mg and 4 Mo (Mo–S–Mo 129 to 138°). Through its 5 S, Mo3 shares a face with 1 Mg, edges with 5 Mo, and corners with 4 Mg and 4 Mo (Mo–S–Mo 128 to 138°).", "Another structure of this formula, one from the Materials Project in space group P-1 too but with its atoms arranged differently, lies 16 meV per atom above the crystal.", "The relaxed crystal is itself among the listed phases, one from Alexandria.", "No moments survive from a start with parallel spins.", "The band gap is indirect, from a point near k = (0.17, 0.1, 0.27) to a point near k = (0.53, −0.23, 0.15). The least direct gap lies at a point near k = (0.43, 0.2, −0.12). Here k is in the reciprocal axes of the conventional cell."]}, "run_times": {"relaxation_and_ground_state": ["The learned potential PET-MAD, first guess at the structure, which DFT may not use (16 atoms): 11 s on 4 vCPUs (Intel Xeon).", "r²SCAN single point, 3 runs (16 atoms): from 11 s (36 k-points, spin-polarised) to 15 s (144 k-points) on 16 vCPUs (AMD EPYC), summing to 37 s.", "r²SCAN relaxation, 2 runs (16 atoms): 11 s (36 k-points, 6 steps) and 11 s (3×3×3 k-mesh, 9 steps) on 16 vCPUs (AMD EPYC).", "r²SCAN single point with band energies, 3 runs (16 atoms, 36 k-points): from 7 s (bands at 30 k-points) to 17 s (bands at 151 k-points) on 16 vCPUs (AMD EPYC), summing to 32 s.", "Together these used 25 vCPU-minutes."]}}